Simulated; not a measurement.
{"formula": "HgCdTe2", "space_group": "P-4m2", "property": "Bader charges", "method": {"name": "r²SCAN+rVV10, with Bader's analysis of the density", "program": "our DFT code", "known_error": "In our tests on over 100 crystals, our DFT code's and VASP's mean charges of an element differed by 0.01 e in the median, and by about 0.3 e at most, in perchlorates, where our DFT code's match a calculation with all the electrons."}, "notes": ["A Bader charge is not an oxidation state: in a salt it's usually smaller, and in an alloy it also counts how the atoms share the space.", "Our own script averages the atoms' charges, and gives any maximum of the density on a bond between two like atoms of a non-metal or metalloid to those atoms.", "The values leave out spin–orbit coupling.", "The remaining notes are on the crystal's structure and ground state.", "The ground state's two gaps alone don't show whether spin–orbit coupling has inverted the bands.", "With spin–orbit coupling a gap in r²SCAN+rVV10 is usually too narrow, unless the bands are inverted, so it needn't be nearer the real one than the gap without."], "caution": "The crystal's structure or ground state is in some doubt; see the notes after the results.", "structure": {"cell": {"a": 4.615, "c": 6.511}, "sites": [["Hg", "1a", 0, 0, 0], ["Cd", "1c", 0.5, 0.5, 0.5], ["Te", "2g", 0, 0.5, 0.2511]], "relaxed_in": "r²SCAN+rVV10", "starting_structure": "an ordered model of a disordered alloy, made by putting other elements into a structure from the Materials Project or the Crystallography Open Database and relaxing it with the learned potential PET-OMat"}, "values": {"mean_charges_e": {"Hg": 0.18, "Cd": 0.59, "Te": -0.39}, "mean_basin_volumes_Å3": {"Hg": 29.9, "Cd": 24.7, "Te": 42.0}}, "ground_state": {"method": "r²SCAN+rVV10", "program": "our DFT code", "energy_above_hull_meV_per_atom": 5, "magnetic_order": "none"}, "notes_on_the_results": {"notes": ["The remaining notes are on the crystal's structure and ground state.", "In r²SCAN+rVV10, a gap as narrow as this crystal's is often half the real one, or less."]}, "run_times": {"this_property": ["Our DFT code, r²SCAN+rVV10 single point with Bader charges (4 atoms, 256 k-points): 8 s on 4 vCPUs (AMD EPYC)."]}}